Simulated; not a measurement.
{"formula": "ZrPt", "space_group": "Cmcm", "property": "orbital make-up of the electronic states", "method": {"name": "r²SCAN, with Löwdin's projections of the states", "program": "our DFT code", "known_error": "In our tests on 61 crystals, our DFT code and VASP agreed within 0.05 eV on a centre and 1 point on a share nine times in ten, but another choice of orbitals often changes a share by 10 to 60% of itself, and typically moves a centre by 0.1 eV, or by 0.3 for an early metal's d and 0.7 for a metal's p."}, "notes": ["Our DFT code projects the states on free atoms' orbitals, made orthogonal by Löwdin's method, and our own script averages over energy, so counts and shares are approximate.", "A shell's centre is the mean energy of the middle 80% of its filled states, over all its element's atoms, and its marks are the means around their 10% and 90% points. Its count includes its share of the bonds, so a formally empty shell has one too.", "Energies are from the Fermi level, and states are counted down to −12 eV, or −17 for Zr 4d. A shell may have gaps between its marks, so its centre is a mean and needn't be a level. Weight in a distant band can pull a mark far out, and the centre too.", "Densities of states are of both spins, and are converged to about 5%, except beside narrow peaks and in dips. Those at the Fermi level are averaged over about 0.1 eV, so beside a steep edge they take in its tail.", "The rest of the states lies in shells that aren't named, such as most elements' outer s, or in no orbital, as between the atoms. Most metals' empty p shells aren't projected on, so their neighbours' counts and shares take in part of that weight.", "These states are calculated without spin–orbit coupling, which would split Pt 5d."], "structure": {"cell": {"a": 3.441, "b": 10.397, "c": 4.28}, "sites": [["Zr", "4c", 0, 0.1411, 0.25], ["Pt", "4c", 0, 0.4077, 0.25]], "relaxed_in": "r²SCAN", "starting_structure": "a calculated one from the Materials Project"}, "values": {"filled_shells": {"Zr 4d": {"electrons_per_atom": 2.9, "centre_eV": -2.79, "lower_mark_eV": -5.6, "upper_mark_eV": -0.4}, "Pt 5d": {"electrons_per_atom": 8.9, "centre_eV": -4.1, "lower_mark_eV": -5.4, "upper_mark_eV": -2.7}}, "states_at_the_fermi_level_per_eV_per_atom": 0.38, "mean_states_per_eV_per_atom_in_ranges_from_the_fermi_level": {"−1.5 to 0 eV": 0.6, "−0.3 to 0 eV": 0.39, "0 to 0.3 eV": 0.44, "0 to 1.5 eV": 0.82}, "shares_at_the_fermi_level_percent": {"Zr 4d": 62, "Pt 5d": 12, "the rest": 26}, "states_at_the_fermi_level_per_eV_per_atom_of_its_element": {"Zr 4d": 0.47, "Pt 5d": 0.094}}, "ground_state": {"method": "r²SCAN", "program": "our DFT code", "energy_above_hull_meV_per_atom": 0, "magnetic_order": "none"}, "notes_on_the_results": {"notes": ["Within 1.5 eV of the Fermi level the density of states, per eV and atom and averaged over about 0.1 eV, is highest (1.24) at +1.00 eV. Within 1.5 eV of the Fermi level it is lowest (0.28) at the lower end of that range."]}, "run_times": {"this_property": ["Our DFT code, r²SCAN single point with density of states (4 atoms, 968 k-points, 6,000-point k-mesh for the density of states): 16 s on 16 vCPUs (AMD EPYC)."]}}